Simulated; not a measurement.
{"formula": "NiRh5Ga6", "space_group": "C2/m", "property": "Bader charges", "method": {"name": "r²SCAN, with Bader's analysis of the density", "program": "our DFT code", "known_error": "In our tests on over 100 crystals, our DFT code's and VASP's mean charges of an element differed by 0.01 e in the median, and by about 0.3 e at most, in perchlorates, where our DFT code's match a calculation with all the electrons."}, "notes": ["Sites are numbered by element in the order of the structure's list, and are given only where an element's atoms differ by 0.05 e or more.", "A Bader charge is not an oxidation state: in a salt it's usually smaller, and in an alloy it also counts how the atoms share the space.", "Our own script averages the atoms' charges, and gives any maximum of the density on a bond between two like atoms of a non-metal or metalloid to those atoms.", "Electrons between the atoms, as in an electride, count as an atom's unless the density has a maximum there."], "structure": {"cell": {"a": 13.207, "b": 5.826, "c": 4.292, "beta": 104.31}, "sites": [["Ni", "2a", 0, 0, 0], ["Rh", "2b", 0, 0.5, 0], ["Rh", "4i", 0.167, 0, 0.6881], ["Rh", "4i", 0.3339, 0, 0.3365], ["Ga", "4h", 0, 0.243, 0.5], ["Ga", "8j", 0.1646, 0.2467, 0.173]], "relaxed_in": "r²SCAN", "starting_structure": "a calculated one from the Alexandria database"}, "values": {"mean_charges_e": {"Ni": -0.22, "Rh": -0.69, "Ga": 0.61}, "charges_of_unlike_sites_e": {"Rh1": -0.72, "Rh2": -0.73, "Rh3": -0.64}, "mean_basin_volumes_Å3": {"Ni": 12.2, "Rh": 16.3, "Ga": 11.1}}, "ground_state": {"method": "r²SCAN", "program": "our DFT code", "energy_above_hull_meV_per_atom": 27, "magnetic_order": "none"}, "run_times": {"this_property": ["Our DFT code, r²SCAN single point with Bader charges (12 atoms, 540 k-points): 23 s on 16 vCPUs (AMD EPYC)."]}}